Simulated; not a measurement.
{"material": "amorphous Sn₇₆In₂₄ oxide", "nominal_atomic_percent": {"In": 8.33, "O": 65.28, "Sn": 26.39}, "how_its_cells_were_made": "The learned potential PET-MAD-S 1.6 cooled 6 melts of about 98 atoms (starting temperature 3400 to 4000 K) at 75 to 88 K/ps, with its pressure corrected to DFT's, to 45% of their starting temperature, and then to 300 K in a few ps. VASP, in r²SCAN+rVV10 without spin, then relaxed each glass's atoms and volume at 0 K. Springs kept the hot anions from pairing. So fast a quench leaves more disorder than a real glass has, and the composition may really crystallise or unmix.", "cell": "Number 1 of 6. One cell's values scatter about the glass's.", "atoms_in_the_cell": {"In": 8, "O": 64, "Sn": 26}, "structure": {"method": "A learned potential's quench, last relaxed in r²SCAN+rVV10 by our DFT code.", "cubic_cell_side_angstrom": 10.645, "positions_angstrom": {"In": [[4.66, 1.51, 7.1], [6.43, 4.58, 8.12], [6.43, 6.22, 4.97], [4.15, 7.61, 2.69], [1.88, 2.52, 5.09], [9.39, 2.61, 8.28], [4.47, 8.72, 7.17], [2.91, 9.24, 10.54]], "O": [[3.18, 9.45, 5.02], [8.15, 8.88, 0.17], [8.07, 3.89, 9.29], [9.07, 9.56, 8.29], [5.68, 1.44, 9.0], [5.94, 10.5, 6.81], [0.14, 1.53, 7.03], [4.49, 6.28, 4.18], [2.88, 7.29, 6.49], [6.21, 8.87, 8.82], [1.21, 2.14, 9.27], [2.64, 2.29, 7.16], [0.12, 7.01, 6.33], [2.05, 4.93, 10.09], [3.56, 6.34, 1.0], [3.61, 8.01, 9.06], [10.03, 7.28, 9.25], [4.96, 4.28, 2.35], [6.42, 0.34, 0.51], [1.45, 4.52, 6.25], [10.49, 4.43, 8.47], [3.52, 3.85, 4.75], [10.26, 5.88, 3.61], [9.31, 0.96, 4.74], [5.85, 8.14, 5.69], [5.44, 5.64, 6.64], [3.18, 9.34, 1.96], [8.49, 6.49, 5.52], [10.24, 2.32, 0.83], [2.01, 7.44, 3.54], [9.91, 7.88, 1.86], [4.05, 3.37, 10.38], [6.59, 1.21, 4.41], [3.21, 0.65, 0.0], [1.48, 0.79, 3.76], [0.99, 10.18, 9.63], [8.5, 0.38, 2.15], [7.74, 5.91, 0.47], [4.4, 1.57, 2.34], [7.81, 6.46, 8.39], [10.44, 5.3, 0.86], [0.83, 9.7, 6.69], [8.61, 1.12, 9.69], [8.36, 9.12, 5.96], [6.75, 3.86, 4.16], [1.35, 7.87, 0.32], [0.16, 3.38, 4.21], [6.59, 2.94, 0.9], [8.94, 3.8, 6.31], [3.48, 10.46, 7.87], [10.45, 8.96, 4.26], [8.66, 3.54, 2.26], [3.94, 1.4, 4.93], [3.43, 4.93, 7.89], [5.39, 9.71, 3.31], [6.12, 3.0, 6.69], [0.37, 10.35, 1.37], [5.52, 5.85, 9.58], [7.8, 9.01, 3.5], [5.75, 8.07, 1.11], [1.91, 2.72, 1.69], [7.31, 6.36, 3.07], [8.14, 1.23, 7.12], [1.77, 5.01, 2.51]], "Sn": [[7.0, 4.67, 2.01], [9.32, 5.45, 9.84], [1.66, 0.53, 7.94], [6.6, 9.83, 5.0], [3.47, 0.01, 3.46], [5.03, 2.8, 3.85], [3.55, 5.52, 5.87], [6.92, 9.58, 1.78], [3.56, 6.13, 9.57], [8.27, 1.89, 0.87], [6.75, 7.41, 10.09], [9.06, 7.67, 7.33], [0.07, 3.81, 2.23], [10.26, 0.04, 3.21], [10.29, 5.07, 5.48], [0.97, 6.77, 1.96], [1.3, 1.28, 0.43], [7.15, 0.02, 8.68], [9.01, 7.45, 3.66], [3.19, 4.31, 1.28], [7.72, 2.47, 5.45], [1.55, 8.31, 5.32], [9.64, 10.58, 6.46], [4.96, 1.71, 0.27], [1.79, 3.88, 8.33], [10.21, 8.86, 10.58]]}}, "density": {"method": "The volume that VASP's r²SCAN+rVV10 gave after the learned potential's quench.", "known_error": "It was 4% from the measured density (root mean square) in 45 oxide glasses and dense films.", "g_per_cm3": 6.92}, "thermal_conductivity": {"method": "Calculated by the harmonic theory of Allen and Feldman, in r²SCAN+rVV10 without spin, by our plane-wave PAW DFT code. That relaxed the cell's atoms again at its volume, to 0.003 eV/Å, and found its force constants by perturbation theory, at 500 eV and Γ. They were interpolated to 4×4×4 wavevectors, with the long-ranged forces of the Born charges. A mode's diffusivity sums its couplings to the others by the heat flux, and we gave that sum's delta function a Gaussian's standard deviation of 1.1 meV, which is four spacings of the lower half of the modes. The modes have Bose–Einstein statistics, and the structure is frozen at every temperature. Anharmonicity, the long free paths of sound waves, any electrons' heat and a film's interfaces are left out.", "known_error": "It usually reads low, and it failed its check on films. For about 55 bulk oxide glasses at room temperature, it gave a median 0.8 of the measured value, and 0.65 to 1.1 for eight in ten. About a quarter of those were measured as diffusivities, which we multiplied by our own heat capacities. For 19 oxide and nitride films the median was 0.8 too, but that range was 0.5 to 1.6, and it predicted the changes between one laboratory's films no better than assuming none. In–Zn and In–Ga–Zn oxides read 0.45 to 0.75, and no oxide of Hf or Zr could be checked. Other temperatures are nearly unchecked, and the cold values can be much lower still, as Si₃N₄'s was at 100 K.", "at_300_k_w_per_m_k": 0.888, "along_x_y_and_z_at_300_k_w_per_m_k": [0.902, 0.912, 0.85], "by_temperature_w_per_m_k": {"100 K": 0.467, "150 K": 0.633, "200 K": 0.749, "250 K": 0.831, "300 K": 0.888, "400 K": 0.958, "500 K": 0.996, "600 K": 1.02}}, "dielectric_response": {"method": "Perturbation theory in r²SCAN+rVV10 by our DFT code, on a shifted 2×2×2 mesh, with the ions' part from the harmonic modes at Γ. One soft mode can dominate that part in a cell.", "known_error": "These weren't themselves checked against measurements. In 356 oxide cells both constants were a median 2% above those of a method in VASP, whose static constant erred by about 25% against measured oxides. That one was 1.6 to 1.8 times too high for five of nine films with much La or Zr, and only 0.4 to 0.6 of the four highest measured constants, those of Nb₂O₅, SrTa₂O₆, LaLuO₃ and a bismuth borate.", "electronic_dielectric_constant": 4.57, "static_dielectric_constant": 16.2, "mean_born_charges_e": {"In": 3.46, "O": -2.13, "Sn": 4.18}}, "run_times": ["r²SCAN+rVV10 relaxation, perturbation theory with a field and Allen–Feldman sums in our DFT code (98 atoms): 694 s on 16 vCPUs (AMD EPYC)."]}